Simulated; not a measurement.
{"formula": "Ba2CoPaO6", "space_group": "Fm-3m", "property": "electric field gradients and quadrupole couplings", "method": {"name": "r²SCAN+U (U = 2.3 eV on Co)", "program": "dft", "known_error": "In our tests on 74 crystals, none a known magnet or with a U, 83 quadrupole couplings lay typically 10% from the measured ones, but small ones can be far off, and in four salts with nearly degenerate d orbitals Fe's Mössbauer splittings were mostly 1.6 to 3 times too large."}, "notes": ["The gradients are for atoms at rest. Vzz is the tensor's principal value of largest size. A coupling is the size of eQVzz/h, for the isotope's tabulated quadrupole moment Q (Stone, IAEA, INDC(NDS)-0833, 2021).", "Spin–orbit coupling is left out, which can move the gradients at and beside Pa. In our tests it moved some heavy elements' by next to nothing, and Bi's in Bi₂Se₃ by over half.", "The remaining notes are on the crystal's structure and ground state.", "Few compounds of Pa have been made, so a missing competing phase is likelier than usual.", "In a compound of low-spin Fe, Co or Ni without moments, the gap in r²SCAN+U can be too wide as well as too narrow."], "structure": {"cell": {"a": 8.245}, "sites": [["Ba", "8c", 0.25, 0.25, 0.25], ["Co", "4a", 0, 0, 0], ["Pa", "4b", 0.5, 0.5, 0.5], ["O", "24e", 0.2375, 0, 0]], "relaxed_in": "r²SCAN+U (U = 2.3 eV on Co)", "starting_structure": "a calculated one from the Alexandria database"}, "values": {"sites": {"Ba": {"Vzz_1e21_V_per_m2": 0.0}, "Co": {"Vzz_1e21_V_per_m2": 0.0}, "Pa": {"Vzz_1e21_V_per_m2": 0.0}, "O": {"Vzz_1e21_V_per_m2": 5.1, "asymmetry": 0.0, "Vzz_axis": "along ⟨100⟩ (along its bonds to Co and Pa)", "isotope": "17O", "quadrupole_coupling_size_MHz": 3.15, "highest_NQR_line_MHz": 0.946}}}, "ground_state": {"method": "r²SCAN+U", "program": "dft", "energy_above_hull_meV_per_atom": 0, "magnetic_order": "none"}, "notes_on_the_results": {"notes": ["Among the atoms of O, Vzz lies along 3 different directions.", "By Löwdin's projections, O's p orbital along the axis of Vzz holds 1.54 electrons, and the two across it 1.67 each on average. These counts move charge from anions to cations, so they compare only between sites with like neighbours, and to about 0.03 electron. In our tests an imbalance of under 0.2 electron followed the gradient poorly."]}, "run_times": {"this_property": ["r²SCAN+U single point with electric field gradients (10 atoms, 7×7×7 k-mesh): 16 s on 4 vCPUs (Intel Xeon).", "r²SCAN+U single point (10 atoms, 7×7×7 k-mesh): 12 s on 4 vCPUs (Intel Xeon).", "Together these used 1.9 vCPU-minutes."]}}